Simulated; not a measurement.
{"material": "amorphous SiO₂/largely crystalline HfO₂ with an oxide layer of 50% Tb and 50% W", "family": "dipole layers between amorphous silica and largely crystalline hafnia", "design": {"dopant": "W", "codopant": "Tb", "share": 50}, "added_cations_1e14_per_cm2": {"Tb": 3.63, "W": 3.63}, "method": "Learned potentials made this structure. NEP89 quenched the two films, and PET-MAD relaxed them, and then, with every mass set to 25 u, melted the middle of the stack at 5000 K, held it at 3200 K for 4.5 ps, cooled it to 1400 K in 9 ps and then to 100 K, and relaxed it. r²SCAN in our DFT code at 500 eV (PAW, Γ point, dipole correction) then relaxed it for up to 12 steps, towards 0.12 eV/Å. Atoms tagged 0 stayed where the potentials put them, and those tagged 2 moved as one body. The undoped stacks' and crystalline oxides' values were calculated beforehand in our DFT code, with the same PAW files. A threshold shift is the vacuum step of a blank, which is the same stack with a layer of HfO₂, less this stack's. The learned potential is poor for open 4f shells, so it melted Y in place of Tb, and only the DFT relaxation tells the two apart. There Tb is trivalent, with its 4f electrons held in the core, so their levels are left out of the gap.", "check_against_measurements": "This method missed its check: for six elements, differences between mean shifts were 0.32 V off, where 0.25 was allowed and predicting no change gives 0.44. That supports a large change's direction, and not its size. The other quantities are unchecked. No measured shift was compared for Tb. No measured shift was compared for W.", "limits": "There is no silicon channel, gate metal or fixed charge, and the layer was put at the interface by hand. The potentials have no explicit long-range electrostatics. PET-MAD's energies favour large dipoles more than r²SCAN's do, so it probably exaggerates differences between layers. The slab's free faces can set its gap. The melt's height is fixed by an assumed volume for each oxide, which the added thickness mostly repeats.", "note": "This is one small glass. Its step scatters from glass to glass by 0.6 to 1.2 V, depending on the layer, so only the mean of many is a prediction. A state's shares are as our DFT code divides it among the atoms, and another division would give other shares.", "caution": "Some of these results are doubtful; see the notes after them.", "zero_of_the_shifts": "The blank only adds HfO₂ to HfO₂, which should shift nothing, yet its vacuum step lies 0.26 ± 0.05 V from that of the stack with no layer, for an unknown cause. So the zero of these shifts is unsure by about that much, and those from the blank were mostly more negative than the measured ones. This layer's mean shift is negative from the blank and positive from the stack with no layer, so the calculation doesn't show which way it moves a threshold.", "threshold_shift_of_all_cells_V": {"mean": -0.208, "standard_error": 0.063, "cells": 125, "mean_from_the_stack_with_no_layer": 0.048}, "r2SCAN": {"vacuum_step_hafnia_less_silica_eV": -0.257, "slab_gap_eV": 2.758, "highest_filled_state_shares": {"Si": 0.0, "O": 0.95, "Hf": 0.05, "W": 0.0, "Tb": 0.0}, "lowest_empty_state_shares": {"Si": 0.01, "O": 0.38, "Hf": 0.02, "W": 0.56, "Tb": 0.04}, "threshold_shift_V": -1.359, "largest_force_left_eV_per_angstrom": 0.101, "dopants": {"Tb": {"effective_coordination_number": 5.4, "oxygen_bond_angstrom": 2.311, "share_of_its_oxygens_on_Si": 0.25, "share_of_its_oxygens_on_Hf": 0.4}, "W": {"effective_coordination_number": 4.33, "oxygen_bond_angstrom": 1.819, "share_of_its_oxygens_on_Si": 0.06, "share_of_its_oxygens_on_Hf": 0.44}}, "Si_O_Si_bridges": 46, "oxygens_on_one_Si": 4, "O_O_bonds": 0}, "structure_from_the_learned_potentials": {"cell_angstrom": [10.5, 10.5, 30.0], "elements": "Si O Si O O O O O O Si O O O O Si Si O Si O Si O O O O Si O Si Si O O Si O O Si Si Si O O O Si O Si O O O Si Si Si Si O O O O O O O O O O O Si Si O O Si O O Si O O O O Hf O O O O O O O O O O O Hf Hf Hf O Hf O O O O O Hf Hf O O Hf O Hf O O O Hf O O O O Hf Hf O O Hf O O O O Hf Hf O O Hf Hf O O Hf O O Hf O O O Hf Hf O O O Hf O Hf O Hf O O O W O O W O Tb O O O O O W O O W Tb O O O O O Tb O Tb", "tags": "11101010110010101110000110000110000010011010110111100110111000100001110011112122211211121222111221212222121122212221211121121112211112211221222211111111111111111111111111", "positions_angstrom": [[6.981, 8.798, 10.874], [10.394, 0.886, 10.352], [4.59, 10.179, 11.169], [9.895, 1.526, 6.198], [6.505, 2.482, 12.204], [2.95, 8.216, 5.476], [5.837, 9.421, 11.912], [3.954, 6.67, 8.9], [8.85, 1.153, 12.617], [10.212, 0.533, 11.959], [7.539, 0.433, 5.429], [5.524, 9.154, 5.401], [0.258, 7.051, 11.988], [8.316, 4.594, 7.841], [9.551, 8.012, 12.624], [4.426, 3.384, 8.724], [2.966, 2.921, 12.98], [7.232, 4.176, 8.973], [2.09, 2.186, 10.512], [0.412, 2.685, 6.741], [1.203, 8.597, 7.387], [1.874, 0.763, 8.365], [1.94, 2.366, 6.324], [7.288, 5.147, 10.26], [8.576, 5.015, 11.246], [10.326, 4.081, 6.176], [7.068, 9.426, 5.871], [8.041, 10.284, 8.47], [0.317, 2.795, 8.37], [6.074, 8.002, 9.746], [2.415, 1.739, 12.044], [9.375, 7.399, 7.421], [2.1, 6.208, 6.97], [9.219, 7.242, 5.804], [4.06, 9.236, 6.13], [2.875, 1.327, 7.175], [1.037, 1.167, 12.671], [3.12, 4.274, 8.395], [8.546, 5.795, 5.479], [8.163, 2.602, 12.673], [8.14, 8.056, 11.698], [1.636, 7.568, 6.197], [8.23, 5.619, 12.662], [5.764, 4.244, 8.37], [7.206, 2.691, 9.709], [5.98, 2.255, 10.648], [8.265, 1.59, 6.306], [4.563, 8.153, 9.105], [0.355, 6.649, 10.427], [4.664, 3.163, 10.337], [7.715, 10.002, 10.018], [0.289, 7.352, 5.271], [3.415, 0.221, 6.131], [9.755, 5.5, 10.266], [3.809, 9.138, 10.21], [9.588, 9.929, 8.135], [8.969, 3.45, 11.564], [5.39, 0.795, 10.31], [10.168, 9.499, 12.366], [7.849, 1.303, 7.885], [10.303, 8.498, 8.184], [2.657, 5.803, 8.445], [1.651, 6.041, 9.692], [7.112, 9.356, 7.503], [8.732, 4.411, 6.297], [4.313, 8.902, 7.682], [8.168, 8.371, 5.27], [0.978, 1.672, 9.402], [3.582, 0.49, 12.208], [10.497, 8.049, 9.696], [4.19, 2.051, 7.821], [7.878, 3.098, 5.805], [4.386, 9.96, 19.223], [1.897, 3.137, 19.145], [0.775, 6.066, 21.015], [9.203, 0.799, 18.792], [0.75, 4.309, 24.73], [0.891, 0.765, 20.966], [4.252, 4.309, 24.73], [0.751, 9.558, 24.73], [9.503, 1.9, 22.72], [6.508, 5.822, 15.138], [4.244, 0.692, 20.946], [7.751, 9.557, 24.729], [7.719, 9.97, 19.54], [4.421, 4.716, 19.233], [6.007, 7.4, 20.605], [4.253, 9.558, 24.73], [2.537, 7.168, 20.6], [6.002, 9.875, 22.91], [6.0, 1.902, 22.72], [9.503, 9.874, 22.909], [7.731, 8.498, 20.935], [4.58, 6.91, 13.428], [2.518, 2.07, 17.411], [2.501, 8.407, 24.301], [4.248, 7.118, 24.668], [4.308, 3.224, 20.54], [9.502, 3.158, 24.302], [9.388, 6.051, 19.031], [4.252, 5.743, 23.2], [7.754, 4.308, 24.73], [7.754, 7.116, 24.67], [4.253, 1.868, 24.677], [9.576, 7.36, 20.57], [2.501, 4.627, 22.912], [2.74, 5.84, 19.018], [9.4, 8.874, 19.176], [9.502, 4.622, 22.908], [6.002, 3.157, 24.303], [9.502, 8.407, 24.301], [7.498, 0.665, 21.081], [0.752, 7.116, 24.674], [4.253, 0.496, 23.204], [2.496, 7.153, 22.716], [4.314, 5.951, 21.049], [0.752, 1.867, 24.676], [2.512, 0.613, 18.969], [7.824, 4.744, 19.573], [0.459, 10.208, 19.229], [2.504, 1.905, 22.722], [6.076, 5.924, 19.142], [6.163, 2.176, 20.651], [2.502, 3.159, 24.305], [1.062, 8.529, 20.277], [4.186, 8.5, 20.657], [2.542, 1.915, 20.632], [6.003, 4.625, 22.912], [6.003, 7.151, 22.718], [5.772, 2.095, 17.24], [7.801, 6.083, 21.081], [7.528, 3.493, 21.022], [4.23, 0.661, 17.09], [7.753, 0.493, 23.203], [0.751, 5.744, 23.2], [6.042, 0.858, 18.932], [2.536, 1.859, 15.299], [7.752, 1.866, 24.672], [0.753, 0.495, 23.203], [0.74, 4.403, 14.1], [7.754, 5.742, 23.201], [9.505, 7.15, 22.718], [6.002, 8.408, 24.3], [2.503, 9.879, 22.913], [7.953, 3.358, 14.073], [6.093, 8.826, 19.002], [2.231, 3.673, 14.742], [5.46, 2.161, 15.209], [3.923, 6.979, 16.211], [5.22, 7.181, 14.998], [9.442, 3.437, 19.009], [0.775, 5.031, 18.349], [4.153, 3.317, 17.619], [6.405, 3.428, 18.72], [0.464, 1.629, 17.17], [1.004, 9.424, 17.384], [1.792, 3.912, 16.526], [2.21, 8.226, 16.782], [1.193, 6.753, 16.784], [9.366, 7.528, 14.13], [9.362, 2.399, 17.518], [9.121, 5.405, 14.574], [9.532, 3.936, 16.523], [3.269, 8.494, 18.242], [5.601, 8.947, 15.064], [3.699, 4.653, 14.716], [7.798, 1.827, 16.805], [4.175, 0.24, 14.896], [2.668, 9.126, 15.286], [5.748, 3.922, 14.017]]}, "structure_after_r2SCAN": {"cell_angstrom": [10.5, 10.5, 30.0], "elements": "Si O Si O O O O O O Si O O O O Si Si O Si O Si O O O O Si O Si Si O O Si O O Si Si Si O O O Si O Si O O O Si Si Si Si O O O O O O O O O O O Si Si O O Si O O Si O O O O Hf O O O O O O O O O O O Hf Hf Hf O Hf O O O O O Hf Hf O O Hf O Hf O O O Hf O O O O Hf Hf O O Hf O O O O Hf Hf O O Hf Hf O O Hf O O Hf O O O Hf Hf O O O Hf O Hf O Hf O O O W O O W O Tb O O O O O W O O W Tb O O O O O Tb O Tb", "tags": "11101010110010101110000110000110000010011010110111100110111000100001110011112122211211121222111221212222121122212221211121121112211112211221222211111111111111111111111111", "positions_angstrom": [[6.978, 8.813, 10.867], [10.395, 0.902, 10.344], [4.593, 10.191, 11.129], [9.895, 1.526, 6.198], [6.527, 2.447, 12.171], [2.95, 8.216, 5.476], [5.837, 9.454, 11.891], [3.954, 6.67, 8.9], [8.893, 1.178, 12.634], [10.237, 0.551, 11.953], [7.539, 0.433, 5.429], [5.524, 9.154, 5.401], [0.255, 7.061, 11.983], [8.316, 4.594, 7.841], [9.552, 8.039, 12.604], [4.426, 3.384, 8.724], [3.006, 2.964, 12.894], [7.231, 4.182, 8.971], [2.101, 2.206, 10.471], [0.412, 2.685, 6.741], [1.203, 8.597, 7.387], [1.874, 0.763, 8.365], [1.94, 2.366, 6.324], [7.29, 5.16, 10.247], [8.583, 5.021, 11.227], [10.326, 4.081, 6.176], [7.068, 9.426, 5.871], [8.041, 10.284, 8.47], [0.317, 2.795, 8.37], [6.073, 8.012, 9.741], [2.436, 1.771, 11.999], [9.375, 7.399, 7.421], [2.1, 6.208, 6.97], [9.219, 7.242, 5.804], [4.06, 9.236, 6.13], [2.875, 1.327, 7.175], [1.076, 1.178, 12.642], [3.12, 4.274, 8.395], [8.546, 5.795, 5.479], [8.176, 2.612, 12.658], [8.139, 8.075, 11.68], [1.636, 7.568, 6.197], [8.24, 5.645, 12.628], [5.764, 4.244, 8.37], [7.215, 2.696, 9.689], [5.996, 2.24, 10.622], [8.265, 1.59, 6.306], [4.561, 8.15, 9.103], [0.359, 6.655, 10.426], [4.679, 3.156, 10.332], [7.713, 10.016, 10.016], [0.289, 7.352, 5.271], [3.415, 0.221, 6.131], [9.766, 5.505, 10.252], [3.801, 9.136, 10.199], [9.588, 9.929, 8.135], [8.959, 3.453, 11.527], [5.394, 0.792, 10.251], [10.181, 9.513, 12.321], [7.849, 1.303, 7.885], [10.303, 8.498, 8.184], [2.657, 5.803, 8.445], [1.654, 6.05, 9.688], [7.112, 9.356, 7.503], [8.732, 4.411, 6.297], [4.313, 8.902, 7.682], [8.168, 8.371, 5.27], [0.977, 1.675, 9.393], [3.599, 0.523, 12.157], [10.496, 8.051, 9.693], [4.19, 2.051, 7.821], [7.878, 3.098, 5.805], [4.364, 10.072, 19.073], [1.871, 3.244, 19.014], [0.748, 6.167, 20.862], [9.191, 0.907, 18.65], [0.726, 4.432, 24.592], [0.877, 0.863, 20.821], [4.227, 4.432, 24.592], [0.727, 9.681, 24.592], [9.479, 2.023, 22.582], [6.523, 5.891, 15.083], [4.216, 0.798, 20.81], [7.727, 9.68, 24.591], [7.697, 10.086, 19.412], [4.404, 4.834, 19.113], [5.984, 7.523, 20.465], [4.228, 9.681, 24.592], [2.512, 7.26, 20.474], [5.978, 9.998, 22.772], [5.976, 2.025, 22.582], [9.478, 9.998, 22.771], [7.704, 8.616, 20.799], [4.694, 6.952, 13.266], [2.51, 2.173, 17.283], [2.477, 8.53, 24.163], [4.224, 7.241, 24.53], [4.282, 3.329, 20.404], [9.478, 3.281, 24.164], [9.353, 6.167, 18.89], [4.228, 5.866, 23.062], [7.73, 4.432, 24.592], [7.73, 7.239, 24.532], [4.229, 1.991, 24.539], [9.544, 7.464, 20.431], [2.477, 4.75, 22.774], [2.737, 5.961, 18.876], [9.386, 8.997, 19.07], [9.478, 4.745, 22.77], [5.978, 3.281, 24.165], [9.478, 8.53, 24.163], [7.474, 0.786, 20.939], [0.728, 7.239, 24.536], [4.229, 0.619, 23.066], [2.472, 7.276, 22.578], [4.291, 6.058, 20.915], [0.728, 1.99, 24.538], [2.501, 0.719, 18.83], [7.801, 4.856, 19.443], [0.452, 10.309, 19.096], [2.479, 2.028, 22.584], [6.051, 6.045, 19.013], [6.141, 2.295, 20.53], [2.478, 3.283, 24.167], [1.068, 8.625, 20.097], [4.14, 8.6, 20.478], [2.527, 2.022, 20.502], [5.979, 4.748, 22.774], [5.978, 7.274, 22.58], [5.765, 2.222, 17.13], [7.781, 6.206, 20.939], [7.492, 3.62, 20.897], [4.237, 0.77, 16.959], [7.729, 0.616, 23.065], [0.727, 5.868, 23.062], [6.015, 0.981, 18.801], [2.54, 1.954, 15.192], [7.728, 1.989, 24.534], [0.729, 0.618, 23.065], [0.749, 4.465, 13.952], [7.73, 5.865, 23.063], [9.481, 7.274, 22.58], [5.978, 8.531, 24.162], [2.479, 10.002, 22.775], [7.961, 3.413, 14.025], [6.074, 8.944, 18.874], [2.242, 3.765, 14.622], [5.454, 2.302, 15.098], [3.901, 7.078, 16.006], [5.254, 7.265, 14.866], [9.415, 3.522, 18.912], [0.758, 5.142, 18.215], [4.134, 3.418, 17.507], [6.384, 3.565, 18.585], [0.458, 1.731, 17.031], [0.983, 9.531, 17.232], [1.804, 4.02, 16.392], [2.184, 8.352, 16.601], [1.191, 6.857, 16.617], [9.352, 7.592, 14.114], [9.36, 2.495, 17.42], [9.159, 5.458, 14.567], [9.57, 4.07, 16.461], [3.296, 8.632, 18.006], [5.633, 9.029, 14.94], [3.698, 4.761, 14.573], [7.791, 1.969, 16.684], [4.214, 0.347, 14.77], [2.656, 9.255, 15.113], [5.754, 4.052, 13.879]]}, "notes_on_the_results": {"known_limit": "Where our DFT code holds a lanthanide's 4f shell in the core, it uses pslibrary's PAW files with an added f projector. That projector was set by agreement with VASP, so a repeat in VASP isn't wholly independent. "}, "run_times": ["melt and quench of 2 cells with the learned potential PET-MAD, 64 runs (170 atoms): 2,822 to 5,839 s each on 4 vCPUs (AMD EPYC, Intel Xeon).", "r²SCAN relaxation in our DFT code, 128 runs (170 atoms): 163 to 1,241 s each on 16 vCPUs (AMD EPYC, Intel Xeon).", "HSE06 single point in our DFT code, 3 runs (170 atoms): 606 to 1,069 s each on 16 vCPUs (AMD EPYC, Intel Xeon)."]}